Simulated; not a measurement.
{"formula": "LaRhO3", "space_group": "Pnma", "property": "relaxed structure and ground state", "method": {"name": "r²SCAN+D4", "program": "dft", "in_general": "The crystal is relaxed with density functional theory in a plane-wave PAW code, using r²SCAN+D4, with spin. That is r²SCAN, a meta-GGA functional, with the D4 correction for dispersion forces. DFT starts from a learned potential's guess (PET-MAD or PET-OMat) where that lies near the starting structure, and from the starting structure too where the guess goes far. A few collinear magnetic orders are tried wherever a moment survives, and the relaxation keeps the starting symmetry unless such an order lowers it. All this is at 0 K, for perfectly ordered crystals, without zero-point energy, spin–orbit coupling or a Hubbard U. D4 adds an attraction between pairs of atoms, whose strength goes by their elements, their numbers of neighbours and their estimated charges, and a term for triples. For many elements the pairs' strength can change abruptly with the number of neighbours, which put steps of up to 40 meV per atom in the energies of their measured crystals as we scaled the cells. Such steps turned up with Be, Na, Mg, K, Ca, Cr, Mn, Fe, Co, Ni, Rb, Sr, Tc, Ru, Pd, In, Sn, Cs, Ba, Eu, Re, Os, Tl and Pb, though seldom with some of them. Smaller ones, of up to about 7 meV per atom, also turned up with some of the other elements, most often Mo and W."}, "structure": {"cell": {"a": 5.731, "b": 7.885, "c": 5.504}, "sites": [["La", "4c", 0.0613, 0.25, 0.4845], ["Rh", "4a", 0, 0, 0], ["O", "4c", 0.4766, 0.25, 0.5966], ["O", "8d", 0.2004, 0.5493, 0.6952]], "relaxed_in": "r²SCAN+D4", "starting_structure": "a measured one from the Crystallography Open Database", "before_relaxation": {"space_group": "Pnma", "cell": {"a": 5.7, "b": 7.897, "c": 5.524}, "sites": [["La", "4c", 0.057, 0.25, 0.486], ["Rh", "4a", 0, 0, 0], ["O", "4c", 0.4796, 0.25, 0.5918], ["O", "8d", 0.2022, 0.5475, 0.697]]}}, "values": {"volume_Å3_per_atom": 12.44, "density_g_per_cm3": 7.74, "formation_energy_eV_per_atom": -2.434, "band_gap_eV": 0.86, "least_direct_gap_eV": 0.86, "magnetic_order": "none"}, "measured": ["Measured at 294 K: a = 5.700 Å, b = 7.897 Å and c = 5.524 Å (Macquart et al., Crystal Growth & Design, 2006; COD 4511446). The relaxed volume is the same. In the measured cell, the relaxed fractional coordinates put every atom within 0.04 Å of its measured place."], "notes_on_the_results": {"notes": ["Relaxed LaRhO₃: space group Pnma, 20 atoms in the primitive cell, 12.44 Å³ per atom, 7.74 g/cm³", "Neighbours: La has 8 O at 2.36 to 2.75 Å [1 more O at 3.24 Å]. Rh has 6 O (2 at 2.05, 2 at 2.06 and 2 at 2.07 Å) [RhO₆ octahedron]. O1 has 2 Rh at 2.05 Å (149° apart) and 2 La at 2.36 and 2.46 Å. O2 has 2 Rh at 2.06 and 2.07 Å (148° apart) and 3 La (1 at 2.39, 1 at 2.63 and 1 at 2.75 Å). The shortest La–Rh distance is 3.20 Å, La–La 3.86 Å and Rh–Rh 3.94 Å.", "Formation energy: −2.434 eV per atom, from double hcp La (space group P6_3/mmc), fcc Rh (space group Fm-3m) and O₂ molecules.", "Magnetism: no moments survive from a start with parallel spins.", "Band gap (r²SCAN+D4): 0.86 eV, direct, at Γ."]}, "run_times": {"this_calculation": ["r²SCAN+D4 single point, 3 runs (20 atoms): from 23 s (36 k-points, spin-polarised) to 48 s (192 k-points) on 4 vCPUs, summing to 1.8 min.", "r²SCAN+D4 relaxation (20 atoms, 72 k-points, 6 steps): 9 s on 16 vCPUs (AMD EPYC).", "r²SCAN+D4 single point with band energies (20 atoms, 96 k-points, bands at 116 k-points): 10 s on 16 vCPUs (AMD EPYC).", "r²SCAN+D4 single point with band energies (20 atoms, 96 k-points, bands at 5 k-points): 23 s on 4 vCPUs (Intel Xeon).", "Together these used 14 vCPU-minutes."]}}